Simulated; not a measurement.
{"property": "capture of carriers at a defect's level", "host": "α-quartz SiO₂", "formula": "SiO2", "space_group": "P3_221", "defect": "Mg on a site of Si next to S on a site of O", "symbol": "Mg_Si–S_O", "level": "(+2/+1)", "series": ["Capture at the levels of Mg_Si–S_O in α-quartz SiO₂", "Capture at the (+2/+1) level of Mg_Si in α-quartz SiO₂, alone and with a neighbouring defect", "Capture at the (+2/+1) level of S_O in α-quartz SiO₂, alone and with a neighbouring defect"], "method": "Every value is calculated by DFT, and not measured, in our plane-wave PAW DFT code. Each is under its method's name: the screened hybrid HSE06; DD-r²SCAN, which is r²SCAN with a share of 1/ε∞ = 0.417 of unscreened exact exchange; the middle-range hybrid HISS; or plain r²SCAN, whose gap is too narrow. The cell has 144 sites, on r²SCAN's lattice, with one mean-value k-point and smooth cutoffs centred on 510 eV (HSE06 and HISS) and 540 eV (DD-r²SCAN and r²SCAN). Each charge's start came from a search of many sites, shapes and spins in r²SCAN and HSE06, on an earlier build. HSE06 relaxed those starts. To find two states that a downhill path joins, one charge's structure is then given the other charge and relaxed. Each method relaxed both states at those spins, and followed each along the line through the minima, with closed shells kept unpolarised. Lower electronic states were searched for at both minima's structures, and not at the other points. The points take a looser SCF tolerance than the default, which moved a test's energy by under 0.2 meV. Where the carrier leaves its orbital on the defect, the difference of the two curves is extended as a straight line. Levels have Kumagai and Oba's correction (Phys. Rev. B 89, 195205), and count from that method's own band edges. The ions beyond the cell are added, as a second vibration that a point charge displaces, to the relaxation energies, Huang–Rhys factors, light, barriers and cross-sections. Cross-sections follow Alkauskas, Yan and Van de Walle (Phys. Rev. B 90, 075202), on each method's anharmonic curves. All take HSE06's electron–phonon coupling with the bands within 26 meV of the edge, uncorrected for the cell's charge, and a point charge's Sommerfeld factor at HSE06's harmonic mean mass. That analysis is by our own code. There is no spin–orbit coupling, dispersion term, vibrational entropy or narrowing of the gap by vibrations.", "lab_check": {"result": "This kind missed most of the marks that were set before it was compared with measurements. Only its levels passed. The figures are HSE06's, mostly for Si, Ge and GaN, and no gate oxide or silicon nitride was checked.", "levels": "Passed in HSE06 and DD-r²SCAN, and missed in the other two. 55 of 57 were found, and missed by 0.13 eV on average (10% of the gap), and by up to 0.67. DD-r²SCAN's missed by 0.13, HISS's by 0.18 and r²SCAN's by 0.28. Differences within a host missed by 0.14 eV, which is 90% of their mean size, though those over 0.2 eV had the right sign in 93% of pairs. The only three in oxides (Ga₂O₃ and ZnO) were all about 0.4 eV too shallow (34 to 71% of their depth). HSE06's gaps of GaN and AlN are 8% too narrow, and the other hybrids' 5 to 16% too wide. Oxides' gaps may be further off.", "relaxation_energies": "Missed. 20 were too large by 0.17 eV on average (53% of the measured mean), as an offset and not a factor, and the other hybrids' were larger still. In GaN about 0.07 eV of that comes from how the measured ones are defined. Changes within a host were good to 28%, and those over 0.1 eV had the right sign in 96% of pairs. Ten phonon energies were 37% too low, largely as they leave out the ions beyond the cell.", "light": "Missed. All 16 energies were too low, by 0.45 eV on average (17%; DD-r²SCAN's missed by 12% and HISS's by 11%) and by up to 1.3 in ZnO, though changes over 0.2 eV within a host all had the right sign. Ten widths in GaN were within 11% on average, but their order was unreliable.", "cross_sections": "Missed badly. 30 of 44 got a value. The 16 that release under three times their relaxation energy were off by a median factor of 10, and by up to 10⁵. The other 14 were off by a median factor of about 6,000, and by up to 10¹⁰ or more, nearly all too low, as were all 7 at attractive centres.", "barriers": "Missed. The cross-sections' own had a value for only 11, which missed by 0.02 eV on average, or as much as their size. Of the 16 classical barriers on the curves, 8 were under 0.1 eV, and the rest were 0.12 to 2.3 eV. So a high barrier or a small cross-section here doesn't show that the real capture is slow."}, "known_error": "A random sample, of 69 levels of 25 defects, was repeated in HSE06 in a cell about twice as large, at one k-point. In gaps over 2 eV the levels moved by 0.3% of the gap on average, the relaxation energies by 1.5% of their mean and the barriers by 5% of theirs. In narrower gaps those were 1.3%, 7% and 27%, the last mostly in a few cases. Cross-sections typically moved under twofold, but at worst by over 10⁵ (in Ge). By the later, fuller set of those repeats, about one in nine distances between the minima, and one in seven Huang–Rhys factors, moved by 10% or more. Searching 26 crossings in all coordinates changed their barriers by about 20% of their mean, and lowered 5 by over 0.1 eV. In a small cell, VASP's HSE06 repeated 172 sums of the two relaxation energies to 0.3% of their mean in the wider gaps, and to 0.5% in the narrower. In one more it ended in another electronic state, and was 55% higher. A barrier that rests on an extended curve is rough. Searching 61 defects again, with three times the random moves, found a lower state at 7 of their 183 stable charges (4%).", "definitions": "Q is the mass-weighted distance along the straight line from the higher charge's minimum (x = 0) to the lower's (x = 1). A charge's relaxation energy is its energy at the other's structure above its own minimum. Its phonon energy is from the cell's curvature along Q about that minimum, and its Huang–Rhys factor counts the phonons in its relaxation. A barrier on the curves is the least classical energy at which the two states meet, with the carrier at its band's edge. Tunnelling or a crossing off the line can make a real activation energy far lower, and a repulsive centre's field adds to it. Marcus's is (released − λ)²/4λ, for the mean relaxation energy λ, where the two are within twofold. A capture is inverted if it releases more than the final charge's relaxation energy. Light's energies are vertical ones, between the level and that band's edge. They're given where they lie in the gap and both charges keep the carrier on the defect, and don't show that it glows. A width is at half height, for a Gaussian. It takes one vibration along the line for all those in the cell, and so is narrower than they would give wherever soft and stiff ones both take part. A cross-section is for direct capture by many phonons alone, into one final structure, and is the coefficient over √(3kT/m), with the density-of-states mass. It leaves out capture through excited or hydrogen-like states, other vibrations, Auger capture and light, so a real one can be far larger. The carrier is taken to be in its band, though many oxides trap holes by themselves. A host's atom between the sites, with an empty site beside it, has sometimes just swung aside by about 1 Å, with its bonds whole. A small v is a vacancy.", "notes_with_values_in_HSE06_unless_they_name_another_method": ["Some of these results are doubtful; see the notes after them."], "band_gap_eV": {"HSE06": 7.82, "DD-r²SCAN": 10.58, "HISS": 8.97, "r²SCAN": 6.61}, "level_above_valence_band_eV": {"HSE06": 2.57, "DD-r²SCAN": 4.15, "HISS": 3.25, "r²SCAN": 1.53}, "distance_between_the_minima_u½Å": {"HSE06": 6.44, "DD-r²SCAN": 7.07, "HISS": 7.02, "r²SCAN": 6.79}, "longest_move_of_an_atom_Å": {"HSE06": 0.82, "DD-r²SCAN": 0.87, "HISS": 0.87, "r²SCAN": 0.85}, "part_of_each_relaxation_energy_from_ions_beyond_the_cell_eV": 0.33, "states": [{"charge": 2, "net_spin_μB": 0, "structure_in_HSE06": "One Mg lies between the sites, with 4 O at 1.82 to 2.13 Å. One S lies between the sites, with 2 O at 1.57 to 1.65 Å and 1 Si at 2.54 Å. A 4-fold site of Si is empty, 2.15 Å from the Mg and 1.33 Å from the S. A 2-fold site of O is empty, 3.26 Å from the Mg and 1.13 Å from the S. The two empty sites are 1.62 Å apart. Those two atoms are 3.29 Å apart.", "relaxation_energy_eV": {"HSE06": 2.86, "DD-r²SCAN": 3.45, "HISS": 3.34, "r²SCAN": 2.32}, "phonon_energy_meV": {"HSE06": 41, "DD-r²SCAN": 44, "HISS": 43, "r²SCAN": 36}, "Huang_Rhys_factor": {"HSE06": 64.0, "DD-r²SCAN": 73.0, "HISS": 73.0, "r²SCAN": 58.0}}, {"charge": 1, "net_spin_μB": 1, "structure_in_HSE06": "One Mg lies between the sites, with 4 O at 1.84 to 2.17 Å. One S lies 0.99 Å from a 2-fold site of O, with 1 O at 1.58 Å and 1 Si at 2.33 Å. A 4-fold site of Si is empty, 2.11 Å from the Mg and 1.46 Å from the S. Those two atoms are 3.45 Å apart.", "relaxation_energy_eV": {"HSE06": 3.18, "DD-r²SCAN": 3.47, "HISS": 3.4, "r²SCAN": 3.15}, "phonon_energy_meV": {"HSE06": 21, "DD-r²SCAN": 21, "HISS": 21, "r²SCAN": 20}, "Huang_Rhys_factor": {"HSE06": 140.0, "DD-r²SCAN": 150.0, "HISS": 150.0, "r²SCAN": 140.0}}], "electron_capture": {"reaction": "Mg_Si–S_O(+2) + e⁻ → Mg_Si–S_O(+1)", "centre": "attractive", "energy_released_eV": {"HSE06": 5.25, "DD-r²SCAN": 6.43, "HISS": 5.72, "r²SCAN": 5.07}, "barrier_rests_on_an_extended_curve_in": "DD-r²SCAN, HISS and r²SCAN", "barrier_on_the_curves_eV": {"HSE06": "not found, as the level stops moving", "DD-r²SCAN": "1.3 to 2.3, by where the extension begins", "HISS": "0.8 to 1.3, by where the extension begins", "r²SCAN": "0.5 to 0.8, by where the extension begins"}, "Marcus's_barrier_eV": {"HSE06": 0.41, "DD-r²SCAN": 0.64, "HISS": 0.41, "r²SCAN": 0.5}, "emitted_light_eV": {"HSE06": 2.07, "DD-r²SCAN": 2.96, "HISS": 2.32, "r²SCAN": 1.92}, "absorbed_light_that_frees_the_carrier_eV": {"DD-r²SCAN": 9.88}, "no_cross_section": "The curves give none."}, "hole_capture": {"reaction": "Mg_Si–S_O(+1) + h⁺ → Mg_Si–S_O(+2)", "centre": "repulsive", "energy_released_eV": {"HSE06": 2.57, "DD-r²SCAN": 4.15, "HISS": 3.25, "r²SCAN": 1.53}, "barrier_on_the_curves_eV": {"HSE06": 0.02, "HISS": 0.0}, "Marcus's_barrier_eV": {"HSE06": 0.02, "DD-r²SCAN": 0.03, "HISS": 0.0, "r²SCAN": 0.13}, "emitted_light_eV": {"DD-r²SCAN": 0.7}, "absorbed_light_that_frees_the_carrier_eV": {"HSE06": 5.75, "DD-r²SCAN": 7.62, "HISS": 6.65, "r²SCAN": 4.68}, "no_cross_section": "No usable electron–phonon coupling was obtained."}, "agreement_between_methods": {"the_level_lies": {"in the gap's lower half": "HSE06, DD-r²SCAN, HISS and r²SCAN"}, "the_electron's_capture_is": {"inverted": "HSE06, DD-r²SCAN, HISS and r²SCAN"}, "the_hole's_capture_is": {"not inverted": "HSE06, HISS and r²SCAN", "inverted": "DD-r²SCAN"}, "range_of_λ_among_the_hybrids_as_percent_of_its_mean": 13}, "atoms_in_HSE06": {"orbital_that_takes_the_carrier": "By Löwdin's projections at x = 0.43 and one k-point, which can make like atoms differ, it has 56% on S1 (mostly p), 23% on O1 (mostly p) and 8% on O2 (mostly p), and 0% on the half of the atoms that is furthest from the defect.", "bonds_and_near_distances_that_change_most_Å_from_+2_to_+1": ["O1–S1 1.647 → 2.538", "O1–Mg1 2.085 → 1.855", "Si1–S1 2.537 → 2.331", "Si2–O1 1.742 → 1.586", "O4–Mg1 2.092 → 2.166", "Si2–O5 1.580 → 1.621"], "columns": "atom | place at x = 0, in Å from the defect's middle | move to x = 1, in Å | moments at x = 0 and 1, in μB | Bader charges likewise", "nearest_atoms": ["Mg1 | 0.98 1.86 -0.35 | 0.14 -0.11 -0.18 | 0.00 0.01 | 1.77 1.76", "S1 | -0.11 -1.20 0.20 | -0.27 -0.07 0.03 | 0.00 0.63 | 1.31 0.58", "O1 | 1.01 -0.03 0.52 | 0.72 0.18 -0.36 | 0.00 0.11 | -1.46 -1.58", "Si1 | -2.32 -0.38 1.14 | -0.05 -0.06 -0.02 | 0.00 0.03 | 3.18 3.20", "O2 | -0.06 -1.32 -1.36 | -0.22 -0.08 0.02 | 0.00 0.14 | -1.42 -1.38", "O3 | -0.67 1.48 -1.02 | 0.04 0.04 -0.02 | 0.00 0.01 | -1.65 -1.65", "O4 | 1.39 3.71 0.53 | 0.03 -0.09 -0.02 | 0.00 0.00 | -1.70 -1.70", "Si2 | 2.45 -0.41 1.43 | 0.22 0.06 -0.09 | 0.00 0.01 | 3.33 3.34", "O5 | 3.64 -0.49 0.40 | 0.53 -0.09 0.38 | 0.00 0.00 | -1.68 -1.67", "O6 | 6.25 0.04 0.31 | 0.30 0.05 -0.26 | 0.00 0.00 | -1.68 -1.67"]}, "curves_in_HSE06": {"columns": "x | Q in u½Å | the cell's energy in eV above its own minimum, of Mg_Si–S_O(+2) | of Mg_Si–S_O(+1). Brackets mark a point that the curve leaves out, as one charge's electrons are changing their state there or before it, and a dash one that wasn't obtained.", "points": ["-0.46 | -2.94 | 2.613 | –", "-0.35 | -2.26 | 1.425 | –", "-0.24 | -1.57 | 0.629 | –", "-0.15 | -0.96 | 0.214 | (3.541)", "0.00 | 0.00 | 0.000 | (2.844)", "0.14 | 0.92 | 0.141 | 2.020", "0.29 | 1.84 | 0.473 | 1.313", "0.43 | 2.76 | 0.893 | 0.784", "0.57 | 3.68 | 1.334 | 0.416", "0.71 | 4.60 | 1.759 | 0.177", "0.86 | 5.52 | 2.154 | 0.044", "1.00 | 6.44 | 2.525 | 0.000", "1.25 | 8.09 | 3.199 | 0.150", "1.50 | 9.68 | 4.004 | 0.640", "1.72 | 11.07 | 4.968 | 1.441", "1.93 | 12.41 | 6.247 | 2.643"]}, "host_crystal": {"primitive_cell_Å": ["4.9192 0.0000 0.0000", "-2.4596 4.2602 0.0000", "0.0000 0.0000 5.4160"], "supercell_matrix": [[-2, 1, 0], [-2, -3, 0], [2, 1, 2]], "nearest_image_Å": 13, "means_over_directions_in_r²SCAN": {"optical_permittivity": 2.4, "static_permittivity": 4.5, "mean_longitudinal_optical_phonon_meV": 124}, "masses_of_one_band_and_valley_in_HSE06": {"electron": {"density_of_states": 0.49, "harmonic_mean": 0.49}, "hole": {"density_of_states": 4.2, "harmonic_mean": 3.0}}}, "notes_on_the_results": {"notes_with_values_in_HSE06_unless_they_name_another_method": ["This Mg_Si–S_O(+2) lies 0.06 eV above the lowest that was found at that charge. The level between the two charges' lowest states is at 2.63 eV from the valence band's edge.", "In Mg_Si–S_O(+2), Mg has left its site.", "In Mg_Si–S_O(+2), S has left its site.", "At the other charge's structure Mg_Si–S_O(+2) has a lower electronic state than the one whose values are given: by 0.23 eV in DD-r²SCAN (net spin 0 μB) and 0.10 eV in HISS (net spin 0 μB).", "In Mg_Si–S_O(+1), Mg has left its site.", "Mg_Si–S_O(+1) is never the lowest charge (a negative U), by at least 0.01 eV: +2 and 0 are equal at 2.62 eV from the valence band's edge.", "When the lowest Mg_Si–S_O(+2) was given an electron, it relaxed to a state 0.10 eV above the lowest Mg_Si–S_O(+1).", "In HSE06 the level stops moving along the line before it reaches the conduction band. An excited state, which an extended curve may follow, or other motions could still take it there, so this doesn't show that electrons are captured slowly.", "In HSE06, DD-r²SCAN, HISS and r²SCAN the carrier changes its orbital on the defect between the minima. The curves keep to one orbital, so barriers beyond that change are less sure.", "In HSE06, DD-r²SCAN, HISS and r²SCAN an atom moves by over 0.6 Å, so one straight vibration describes the change only roughly.", "In DD-r²SCAN, HISS and r²SCAN the range of the electron's barrier includes an extension from a point at which two orbitals seem to mix, which tends to be too high.", "A level that involves a strongly relaxed state can depend on the cell. "]}, "run_times": ["HSE06 relaxation and search for lower electronic states in our DFT code, 4 runs (144 atoms): 17 to 25 s each on one H100.", "HSE06 in our DFT code: both charges' relaxations, the points of both curves, and the searches for lower electronic states (144 atoms): 157 s on one H100.", "HSE06 relaxation of the perfect supercell, and band edges in the primitive cell, in our DFT code (144 atoms): 15 s on one H200.", "HSE06 electron–phonon couplings with the band edges in our DFT code (144 atoms): 115 s on one H100.", "DD-r²SCAN in our DFT code: both charges' relaxations, the points of both curves, and the searches for lower electronic states (144 atoms): 308 s on one H100.", "DD-r²SCAN relaxation of the perfect supercell, and band edges in the primitive cell, in our DFT code (144 atoms): 14 s on one H200.", "HISS in our DFT code: both charges' relaxations, the points of both curves, and the searches for lower electronic states (144 atoms): 291 s on one H100.", "HISS relaxation of the perfect supercell, and band edges in the primitive cell, in our DFT code (144 atoms): 24 s on one H200.", "r²SCAN in our DFT code: both charges' relaxations, the points of both curves, and the searches for lower electronic states (144 atoms): 771 s on 32 vCPUs (AMD EPYC 9755).", "r²SCAN relaxation of the perfect supercell, and band edges in the primitive cell, in our DFT code (144 atoms): 10 s on 32 vCPUs (AMD EPYC)."]}